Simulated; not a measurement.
{"formula": "GaTa4Se8", "space_group": "F-43m", "property": "phonon-limited electrical resistivity", "method": {"name": "An attempt at harmonic phonons and their coupling to the electrons by linear response in r²SCAN, without spin–orbit coupling", "program": "dft", "known_error": "In our tests, several metals that have been made had an imaginary phonon in PBEsol, and of the 48 that didn't, three had one in r²SCAN."}, "values": {"resistivity_300K_microohm_cm": null}, "structure": {"cell": {"a": 10.442}, "sites": [["Ga", "4a", 0, 0, 0], ["Ta", "16e", 0.3979, 0.3979, 0.3979], ["Se", "16e", 0.1348, 0.1348, 0.1348], ["Se", "16e", 0.6352, 0.6352, 0.6352]], "relaxed_in": "r²SCAN", "starting_structure": "a measured one from the Crystallography Open Database"}, "ground_state": {"method": "r²SCAN", "program": "dft", "energy_above_hull_meV_per_atom": 2, "magnetic_order": "none"}, "notes_on_the_results": {"notes": ["No value is given. In r²SCAN it has an imaginary harmonic phonon, of 10.8i meV at q = (1, 0, 0) in the reciprocal axes of the cell that is given. The crystal may distort, or be held by its atoms' own motion, or the functional may be wrong. Over the two modes of that frequency, Ta has 54% of the atoms' mean square displacement and Se 45%. Of the mean square motion between Ta and its nearest neighbours (Se), 2% is along the bonds and the rest across them. Spin–orbit coupling is left out, which may matter with Ta.", "The remaining notes are on the crystal's structure and ground state.", "The ground state's Fermi level lies about 0.3 eV above a gap of about 0.4 eV, with 1 electron between them for every 13 atoms."]}, "run_times": {"this_property": ["r²SCAN single point, 2 runs (13 atoms): 7 s (3×3×3 k-mesh) and 20 s (7×7×7 k-mesh) on 4 vCPUs (AMD EPYC).", "r²SCAN relaxation (13 atoms, 5×5×5 k-mesh, 3 steps): 16 s on 4 vCPUs (AMD EPYC).", "r²SCAN DFPT electron–phonon coupling with its ground state, Boltzmann resistivity and Eliashberg equations, stopped early after an imaginary phonon (13 atoms, 4×4×4 k-mesh, 2×2×2 q-mesh): 95 s on 60 vCPUs (Intel Xeon).", "Together these used 98 vCPU-minutes."]}}